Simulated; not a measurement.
{"formula": "CH5Br3SZn", "space_group": "P1", "property": "orbital make-up of the electronic states", "method": {"name": "r²SCAN+rVV10, with Löwdin's projections of the states", "program": "our DFT code", "known_error": "In our tests on 61 crystals, our DFT code and VASP agreed within 0.05 eV on a centre and 1 point on a share nine times in ten, but another choice of orbitals often changes a share by 10 to 60% of itself, and typically moves a centre by 0.1 eV, or by 0.3 for an early metal's d and 0.7 for a metal's p."}, "notes": ["Our DFT code projects the states on free atoms' orbitals, made orthogonal by Löwdin's method, and our own script averages over energy, so counts and shares are approximate.", "A shell's centre is the mean energy of the middle 80% of its filled states, over all its element's atoms, and its marks are the means around their 10% and 90% points. Its count includes its share of the bonds, so a formally empty shell has one too.", "In our tests against measurement (in arXiv:1505.05245 and arXiv:2007.11150), r²SCAN put the d states of Zn and Cd 1.6 to 3.2 eV too high.", "Energies are from the valence-band top, and states are counted down to −12 eV, or −17 for Zn 3d, C 2p, S 3p and Br 4p. A shell may have gaps between its marks, so its centre is a mean and needn't be a level. Weight in a distant band can pull a mark far out, and the centre too.", "The shares of the highest filled and the lowest empty state are means over any states that are degenerate with them. Those within 0.3 eV can differ, since a flatter band nearby can outweigh that state.", "These states are calculated without spin–orbit coupling, which would split Br 4p.", "The remaining notes are on the crystal's structure and ground state.", "The gap in r²SCAN+rVV10 is typically 20 to 30% too narrow, by our tests."], "caution": "Some of these results are doubtful; see the notes after them.", "values": {"filled_shells": {"Zn 3d": {"electrons_per_atom": 10.0, "centre_eV": -5.59, "lower_mark_eV": -5.8, "upper_mark_eV": -4.9}, "C 2p": {"electrons_per_atom": 3.4, "centre_eV": null, "lower_mark_eV": null, "upper_mark_eV": -3.8}, "H 1s": {"electrons_per_atom": 0.7, "centre_eV": -6.34, "lower_mark_eV": -11.9, "upper_mark_eV": -3.8}, "S 3p": {"electrons_per_atom": 3.9, "centre_eV": null, "lower_mark_eV": null, "upper_mark_eV": -2.2}, "Br 4p": {"electrons_per_atom": 5.6, "centre_eV": -1.41, "lower_mark_eV": -3.7, "upper_mark_eV": -0.4}}, "shares_within_0.3_eV_of_the_valence_band_top_percent": {"Br 4p": 96, "S 3p": 2, "Zn 3d": 1, "the rest": 1}, "shares_within_0.3_eV_of_the_conduction_band_bottom_percent": {"H 1s": 15, "Br 4p": 15, "S 3p": 9, "C 2p": 2, "the rest": 59}, "shares_of_the_highest_filled_state_percent": {"Br 4p": 97, "Zn 3d": 1, "S 3p": 1, "the rest": 1}, "shares_of_the_lowest_empty_state_percent": {"H 1s": 16, "Br 4p": 14, "S 3p": 7, "C 2p": 1, "the rest": 61}}, "structure": {"cell": {"a": 6.892, "b": 7.787, "c": 15.695, "alpha": 88.94, "beta": 69.48, "gamma": 82.38}, "sites": [["Zn", "1a", 0, 0, 0], ["Zn", "1a", 0.1802, 0.7726, 0.4833], ["Zn", "1a", 0.5171, 0.2172, 0.9399], ["Zn", "1a", 0.68, 0.6313, 0.5199], ["C", "1a", 0.2489, 0.2112, 0.625], ["C", "1a", 0.2667, 0.5904, 0.153], ["C", "1a", 0.7855, 0.1925, 0.2776], ["C", "1a", 0.7666, 0.6529, 0.7813], ["H", "1a", 0.1057, 0.1553, 0.6362], ["H", "1a", 0.2269, 0.1627, 0.7816], ["H", "1a", 0.2661, 0.6668, 0.3008], ["H", "1a", 0.3856, 0.113, 0.6048], ["H", "1a", 0.1257, 0.5293, 0.1827], ["H", "1a", 0.2633, 0.3135, 0.5758], ["H", "1a", 0.4285, 0.3326, 0.7106], ["H", "1a", 0.4066, 0.5001, 0.1458], ["H", "1a", 0.4467, 0.8021, 0.1945], ["H", "1a", 0.2693, 0.644, 0.0883], ["H", "1a", 0.6523, 0.1635, 0.2611], ["H", "1a", 0.5366, 0.6299, 0.9315], ["H", "1a", 0.7471, 0.9531, 0.3811], ["H", "1a", 0.6451, 0.7312, 0.7629], ["H", "1a", 0.7916, 0.3316, 0.2762], ["H", "1a", 0.7595, 0.5151, 0.7751], ["H", "1a", 0.9301, 0.1201, 0.2326], ["H", "1a", 0.8373, 0.5817, 0.9203], ["H", "1a", 0.9379, 0.1169, 0.3948], ["H", "1a", 0.9187, 0.6892, 0.7415], ["S", "1a", 0.2221, 0.3124, 0.732], ["S", "1a", 0.2439, 0.7687, 0.2291], ["S", "1a", 0.7369, 0.1306, 0.3942], ["S", "1a", 0.7146, 0.7135, 0.8986], ["Br", "1a", 0.1857, 0.9065, 0.8472], ["Br", "1a", 0.2512, 0.4969, 0.4075], ["Br", "1a", 0.2787, 1.0155, 0.3895], ["Br", "1a", 0.3055, 0.7283, 0.6092], ["Br", "1a", 0.283, 0.0512, 0.0571], ["Br", "1a", 0.2925, 0.4732, 0.9298], ["Br", "1a", 0.7131, 0.1146, 0.7918], ["Br", "1a", 0.7571, 0.6671, 0.3606], ["Br", "1a", 0.7556, 0.3734, 0.5875], ["Br", "1a", 0.7668, 0.2774, 0.0155], ["Br", "1a", 0.8102, 0.8779, 0.5681], ["Br", "1a", 0.8078, 0.803, 0.103]], "relaxed_in": "r²SCAN+rVV10", "starting_structure": "a calculated one from the Alexandria database"}, "ground_state": {"method": "r²SCAN+rVV10", "program": "our DFT code", "energy_above_hull_meV_per_atom": 4, "magnetic_order": "none"}, "notes_on_the_results": {"notes": ["Part of C 2p lies far down, among the s bands, which pull its lower mark down to −7.6 eV, and can pull its centre too, which comes out at −5.26 eV, so neither is given as a value.", "Part of S 3p lies far down, among the s bands, which pull its lower mark down to −8.3 eV, and can pull its centre too, which comes out at −5.12 eV, so neither is given as a value.", "The rest of the states lies in shells that aren't named, such as most elements' outer s, or in no orbital, as between the atoms. At the conduction-band bottom it is so large that the named shells are a poor description. Most metals' empty p shells aren't projected on, so their neighbours' counts and shares take in part of that weight.", "The remaining notes are on the crystal's structure and ground state.", "The crystal's relaxation moved far from the starting structure."]}, "run_times": {"this_property": ["Our DFT code, r²SCAN+rVV10 single point with density of states (44 atoms, 48 k-points, 256-point k-mesh for the density of states): 7.8 min on 16 vCPUs (Intel Xeon)."]}}